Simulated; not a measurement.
{"formula": "WO2(TeO3)", "space_group": "Cc", "property": "dielectric response", "method": {"name": "r²SCAN perturbation theory, at 0 K", "program": "dft", "known_error": "In our tests against measurements, in r²SCAN, electronic permittivities over 5, in transition metals' compounds, were typically 16% too high (12 crystals), and static ones under 20 in those compounds were 13% off (10, mostly measured at room temperature)."}, "notes": ["The indices and the reflectance, at normal incidence, hold well below the gap and above the vibrations, and the polarisability is by Clausius and Mossotti's relation. A single permittivity is a mean over directions, and the single index and the reflectance follow from the mean electronic permittivity. The principal indices are listed lowest first, and the birefringence is their spread.", "Tensors have x along a and y in the plane of a and b, and a Born tensor is that of the atom at its site's listed position, with a row for each direction of the field. An element's sites are numbered in the structure's order.", "The listed frequencies are harmonic, at Γ and transverse, with each degenerate set given once. Stability away from Γ wasn't calculated.", "The static permittivity is for a cell that keeps its shape, so it leaves out any part from a piezoelectric strain.", "The values leave out spin–orbit coupling.", "The remaining notes are on the crystal's structure and ground state.", "The gap in r²SCAN is typically 20 to 30% too narrow, by our tests."], "caution": "Some of these results are doubtful; see the notes after them.", "structure": {"cell": {"a": 8.432, "b": 6.628, "c": 7.568, "beta": 110.94}, "sites": [["W", "4a", 0, 0.0067, 0], ["Te", "4a", 0.0165, 0.4672, 0.7432], ["O", "4a", 0.0249, 0.2836, 0.5506], ["O", "4a", 0.2176, 0.0424, 0.0532], ["O", "4a", 0.2494, 0.446, 0.8841], ["O", "4a", 0.4468, 0.2216, 0.3912], ["O", "4a", 0.4859, 0.4298, 0.7228]], "relaxed_in": "r²SCAN", "starting_structure": "a calculated one from the Alexandria database"}, "values": {"static_permittivity": 18.8, "electronic_permittivity": 5.07, "ionic_permittivity": 13.8, "refractive_index": 2.25, "principal_refractive_indices": [2.15, 2.242, 2.357], "birefringence": 0.208, "reflectance_below_the_gap": 0.148, "electronic_polarisability_Å3_per_formula_unit": 13.6, "static_permittivity_tensor": [[19.4, 0, 1.5], [0, 18.7, 0], [1.5, 0, 18.4]], "electronic_permittivity_tensor": [[5.45, 0, 0.21], [0, 4.62, 0], [0.21, 0, 5.13]], "born_charges_e": [{"site": "W", "mean": 7.81, "tensor": [[8.19, 1.01, -0.73], [0.65, 7.25, -0.52], [0.26, -0.84, 7.99]]}, {"site": "Te", "mean": 5.16, "tensor": [[5.86, 0.21, 1.46], [0.44, 4.37, 0.58], [0.52, 0.26, 5.25]]}, {"site": "O1", "mean": -2.69, "tensor": [[-1.2, 0.19, 0.23], [0.16, -4.3, -0.77], [0.47, -1.73, -2.57]]}, {"site": "O2", "mean": -2.35, "tensor": [[-4.57, -0.11, -1.36], [-0.56, -1.0, -0.1], [-1.28, 0.11, -1.47]]}, {"site": "O3", "mean": -2.79, "tensor": [[-5.19, -0.2, -2.23], [-1.07, -1.12, -0.56], [-1.97, 0.01, -2.06]]}, {"site": "O4", "mean": -2.57, "tensor": [[-1.46, 1.02, 0.71], [0.4, -3.94, -1.25], [0.4, -1.65, -2.32]]}, {"site": "O5", "mean": -2.57, "tensor": [[-1.63, -0.18, 1.93], [-0.13, -1.26, 0.27], [1.6, 0.21, -4.81]]}], "infrared_active_frequencies_cm-1": [57, 87, 107, 109, 115, 152, 158, 177, 178, 192, 205, 213, 216, 239, 240, 266, 272, 300, 312, 317, 341, 345, 355, 367, 394, 404, 421, 439, 450, 579, 618, 629, 667, 721, 754, 788, 851, 939, 997], "permittivity_that_each_adds": [0.1, 0.34, 0.2, 1.08, 0.14, 0.11, 0.46, 0.09, 0.87, 0.53, 0.33, 0.21, 0.74, 0.91, 0.45, 0.59, 0.51, 0.18, 1.16, 0.34, 0.43, 0.42, 0.14, 0.01, 0.01, 0.11, 0.01, 0.01, 0.04, 0.72, 1.1, 0.47, 0.14, 0.47, 0.31, 0.05, 0.01, 0.01, 0.0], "other_optical_frequencies_cm-1": [], "highest_polar_longitudinal_frequency_cm-1": 997}, "ground_state": {"method": "r²SCAN", "program": "dft", "energy_above_hull_meV_per_atom": 47, "magnetic_order": "none"}, "notes_on_the_results": {"notes": ["The k-mesh may be coarse for the vibrations. It wasn't refined further, since a small error in their forces would change the static permittivity by under 4%.", "Of the 13.8 that the ions add to the mean permittivity, 1.16 comes from the vibration at 312 cm⁻¹ (kinetic energy 89% O). The lowest vibration that adds 0.1 or more is at 57 cm⁻¹ (90% O), and adds 0.10. The polar vibrations' mean frequency, weighted by what each adds and taken over inverse squares, is 194 cm⁻¹.", "The lowest optical vibration's kinetic energy is 90% O, and the highest one's 97% O."]}, "run_times": {"this_property": ["r²SCAN DFPT Γ-point phonons, permittivity and Born charges with their ground state (14 atoms, 75 k-points, further k-points of its own for the field's response): 71 s on 16 vCPUs (Intel Xeon)."]}}